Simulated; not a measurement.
{"what": "Modifying a surface, as before an etch: added Cl, on bare Rh(111)", "coverage": "1 Cl atom in the cell, which is 1.3 per nm², or 1/12 for each (1×1) cell of the unreconstructed face", "series": "The coverage changes, through 1, 3, 4, 6, 9 and 12 in the cell.", "method": "Plane-wave PAW DFT in our DFT code, with a smooth cutoff centred on 570 eV, a shifted 4×4 mesh, a dipole correction, and Gaussian smearing of 0.2 eV, extrapolated to zero. Slabs and gases were relaxed in r²SCAN+rVV10. RPBE and rev-vdW-DF2 are single points on the r²SCAN+rVV10 structures and lattice, and of those only rev-vdW-DF2 has dispersion. The cell keeps the untreated lattice, so a modified layer can be strained. Energies have no zero-point, thermal or spin–orbit terms, and none is a barrier. Each slab's energy had a search for lower electronic states, spin-polarised ones included. Each gas is the lowest of a few shapes, in each functional's own lowest spin, which needn't be the measured ground state.", "starting_surface": "Rh₆₀, over 74.6 Å². The slab was cut from the bulk crystal, with 5 atomic layers. The lowest 2 are held at the bulk's places.", "search": "Basin hopping with short anneals, on the learned potentials PET-MAD-XS and PET-MAD-S (1.6), which have no spin, tried 8,141 structures, with the added atoms on the surface, in its bonds and beneath it. The lowest structures with other added elements were also tried here, first on a learned potential. The surface's own atoms could move, but none was added or lost. A structure didn't count if a molecule had come off, if two like added atoms had bonded, if one lay among the held atoms, or if it stood over 6 Å above the starting top. DFT calculated 3 of them and relaxed 3, with PET-MAD-S choosing the optimiser's steps. The lowest in this cell needn't be the real surface's form, nor one that it can reach.", "known_errors": "This kind's check against measurements passed for structures, and missed for energies and levels. In r²SCAN+rVV10, 25 bond lengths of adatoms on metals, Si and Ge were off by a mean 1.3% (0.03 Å), and the commonest site was right in all 30 layers, though for I on Ni(100) the lowest structure was a rebuilt one, and not the measured overlayer. It overbound H, O, Cl and I on metals by a mean 12% of the bond to the free atom (0.41 eV in 14 cases, against a mark of 8%), and by 28% in the four with a halogen. On those 14, rev-vdW-DF2 erred by 12% and RPBE by 5%. They take the lowest calculated coverage, which can be below the measured one. In r²SCAN+rVV10, eight changes of a work function, ionisation energy or electron affinity were off by a mean 38% (0.51 eV, against a mark of 25%), and 11 of 12 measured signs were right. The largest error was 87% (2.6 eV), for O on diamond, where the search found a rebuilt layer that the real surface needn't have. Against nine measured enthalpies of reactions among main-group gases, the bare electronic energies were off by a mean 2% (0.16 eV) in r²SCAN+rVV10, 8% in RPBE, 5% in rev-vdW-DF2 and 2% in HSE06. Against four of tungsten's fluorides, which also lack spin–orbit coupling, r²SCAN+rVV10 overbound by a mean 7% (0.9 eV). Removal energies haven't been checked against measurements, and aren't etch rates. They can jump by several eV between coverages, with how well the hole heals. Of about 1,600 whose remaining atoms another calculation also reached, a fifth were over 10% lower with the rest in its lowest known form. RPBE's removal energies can be far below the others'. In one test each on Si, TiN and HfO₂, relaxing the slabs in RPBE at its own volume raised them by 1, 5 and 19% (up to 0.65 eV), which closed under a fifth of that difference. A second search, twice as hard and from another seed, ended over 0.05 eV a cell above or below the first in 3 of 78 plain overlayers, and in 33 of 76 rebuilt layers. Those 33 differed by a median 3% of the mean reaction energy (0.04 eV), and four by over 10%. On the same structures and one k-point, VASP differed from our DFT code by a mean 0.7% in both 173 reaction energies (0.01 eV) and 100 removal energies (0.03 eV).", "doubts": ["Some of these results are doubtful; see the notes after them."], "lowest_structure_in_r²SCAN+rVV10": "The added atoms lie on the surface, and break none of its back bonds.", "reaction_energies_eV (negative is downhill)": [{"reaction": "1/2 Cl₂(g) → Cl(surface)", "mean_from_the_starting_surface": {"r²SCAN+rVV10": -2.44, "RPBE": -1.64, "rev-vdW-DF2": -2.18}, "methods_on_its_sign": "they agree"}, {"reaction": "Cl(g) → Cl(surface)", "mean_from_the_starting_surface": {"r²SCAN+rVV10": -3.75, "RPBE": -2.93, "rev-vdW-DF2": -3.59}, "methods_on_its_sign": "they agree"}, {"reaction": "HCl(g) → Cl(surface) + 1/2 H₂(g)", "mean_from_the_starting_surface": {"r²SCAN+rVV10": -1.48, "RPBE": -0.73, "rev-vdW-DF2": -1.32}, "methods_on_its_sign": "they agree"}], "taking_off_an_atom": {"about": "The energy to take one atom of the surface into the gas, alone or with ligands from within 5 Å. PET-MAD-S ranked up to 12 unlike atoms that have enough within that reach, mostly with only their own and the nearest others, and DFT relaxed what the easiest of those left behind. That had no further search, so each value is an upper bound on its reaction's energy in this cell. A lone atom was taken from a modified site. Bonds and moves are net changes, since a like atom can drop into the hole. Only these products were tried.", "from_this_surface": [{"leaves_as": "Rh(g)", "its_unpaired_electrons_in_r²SCAN+rVV10": 3, "energy_eV": {"r²SCAN+rVV10": 7.04, "RPBE": 5.88, "rev-vdW-DF2": 7.26}, "methods_on_the_sign": "they agree", "bonds_cut": {"Rh–Rh": 9, "Rh–Cl": 1}, "atoms_tried": 1, "largest_move_of_the_rest_Å": 0.1, "doubts": ["Some of these results are doubtful; see the notes after them."], "notes_on_the_results": {"doubts": ["It's magnetic in r²SCAN+rVV10 (8.3 μB over all atoms) but hardly or not at all in RPBE, so that may be r²SCAN's known excess of magnetism."]}}], "from_the_starting_surface": [{"leaves_as": "Rh(g)", "its_unpaired_electrons_in_r²SCAN+rVV10": 3, "energy_eV": {"r²SCAN+rVV10": 7.18, "RPBE": 6.11, "rev-vdW-DF2": 7.41}, "methods_on_the_sign": "they agree", "bonds_cut": {"Rh–Rh": 9}, "atoms_tried": 1, "largest_move_of_the_rest_Å": 0.04, "doubts": ["Some of these results are doubtful; see the notes after them."], "notes_on_the_results": {"doubts": ["It's magnetic in r²SCAN+rVV10 (10.7 μB over all atoms) but hardly or not at all in RPBE, so that may be r²SCAN's known excess of magnetism.", "In r²SCAN+rVV10 the program warned of: unconfirmed state.", "In RPBE the program warned of: unconfirmed state.", "In rev-vdW-DF2 the program warned of: unconfirmed state."]}}]}, "the_modified_layer": {"about": "All in r²SCAN+rVV10, as means over each group. For the surface's own atoms, two numbers are the values before and after the modification. Bonds are judged by distance. A back bond joins two of the starting surface's atoms, other than H and terminal groups, and counts as broken once it's 25% longer or another atom has gone into it. ICOHP (more negative for a stronger covalent bond, and not a bond energy) and the bond order ICOBI come from our DFT code's own, still provisional projection, and compare only between bonds of the same elements. Bader's charges are left out where their basins are in doubt. Löwdin's depend on the projection, and show only trends.", "added_atoms": [{"atoms": "1 Cl, bonded to 3 Rh, in an fcc hollow", "height_over_those_Å": 1.83, "Bader_charge_e": -0.41, "Löwdin_charge_e": -0.21, "Cl–Rh": {"length_Å": 2.427, "ICOHP_eV": -1.85, "ICOBI": 0.26}}], "lowest_and_highest_added_atom_over_the_starting_top_Å": [1.86, 1.86], "mean_distance_to_the_nearest_like_added_atom_Å": {"Cl": 9.28}, "the_surface's_atoms": [{"atoms": "3 Rh, bonded to 1 Cl of the added atoms", "rise_Å": 0.03, "Bader_charge_e": [-0.05, 0.07], "change_of_Löwdin_charge_e": 0.08, "size_of_the_Hirshfeld_moment_μB": [0.26, 0.02], "back_bonds_an_atom": {"before": 9.0, "kept": 9.0}, "kept_back_bonds": {"to": "Rh", "length_Å": [2.668, 2.693], "ICOHP_eV": [-1.27, -1.18], "ICOBI": [0.255, 0.231]}}], "broken_back_bonds_in_the_cell": 0, "the_cell's_net_and_summed_absolute_moments_μB": {"before": [8.81, 10.3], "after": [5.65, 7.0], "note": "5.8 of that last sum lies on the held atoms at the slab's back, and not in the modified layer."}}, "levels_eV": {"work_function_before_and_after": {"r²SCAN+rVV10": [5.24, 5.21], "RPBE": [4.99, 4.94], "rev-vdW-DF2": [5.44, 5.36]}, "its_change": {"r²SCAN+rVV10": -0.03, "RPBE": -0.05, "rev-vdW-DF2": -0.09}}, "other_structures": {"others_that_r²SCAN+rVV10_relaxed_to_within_0.01_to_0.2_eV_a_cell": 1, "some_with_other_sites_or_bonds (which needn't be the next lowest)": [{"r²SCAN+rVV10_energy_above_this_one_eV_a_cell": 0.13, "added_atoms": "1 Cl bonded to 3 Rh, in an hcp hollow. Broken bonds of the surface's own: 0."}, {"r²SCAN+rVV10_energy_above_this_one_eV_a_cell": 0.79, "added_atoms": "1 Cl bonded to 3 Rh. Broken bonds of the surface's own: 21. New ones: 21."}]}, "structure": {"about": "Relaxed in r²SCAN+rVV10, in Cartesian Å, and without its 36 deepest atoms.", "cell": [[9.279, 0.0, 0.0], [-4.639, 8.036, 0.0], [0.0, 0.0, 28.0]], "added": ["Cl 6.96 4.02 12.56"], "others": ["Rh 6.16 2.64 10.73", "Rh -3.12 5.40 10.73", "Rh -0.72 4.02 10.73", "Rh 1.55 8.02 10.70", "Rh 3.85 1.34 10.70", "Rh 3.85 6.70 10.70", "Rh 1.55 0.01 10.70", "Rh 1.55 2.67 10.70", "Rh 1.55 5.37 10.70", "Rh -0.76 6.73 10.69", "Rh -0.76 1.31 10.69", "Rh 3.83 4.02 10.69", "Rh 5.42 1.36 8.58", "Rh 5.42 6.68 8.58", "Rh 0.75 4.02 8.58", "Rh -1.55 5.36 8.54", "Rh 7.73 2.68 8.54", "Rh 5.41 4.02 8.54", "Rh 3.09 2.68 8.54", "Rh 3.10 8.03 8.54", "Rh 0.77 1.33 8.54", "Rh 3.09 5.35 8.54", "Rh 3.10 0.00 8.54", "Rh 0.77 6.70 8.54"]}, "notes_on_the_results": {"doubts": ["It's magnetic in r²SCAN+rVV10 (7.0 μB over all atoms) but hardly or not at all in RPBE, so that may be r²SCAN's known excess of magnetism.", "In r²SCAN+rVV10 the program warned of: unconfirmed state.", "In RPBE the program warned of: unconfirmed state.", "In rev-vdW-DF2 the program warned of: unconfirmed state.", "Of the starting surface: It's magnetic in r²SCAN+rVV10 (10.3 μB over all atoms) but hardly or not at all in RPBE, so that may be r²SCAN's known excess of magnetism."]}, "run_times": ["r²SCAN+rVV10 relaxation of the starting surface in our DFT code, with other functionals' single points (60 atoms): 2,460 s on 16 vCPUs (AMD EPYC).", "r²SCAN+rVV10 relaxations of a gas in our DFT code, with other functionals' single points, 5 runs (1 to 2 atoms): 29 to 394 s each on 8 vCPUs (AMD EPYC).", "relaxations with the treatment undone, on the learned potential PET-MAD-S (1.6): 57 s on 32 vCPUs (Intel Xeon).", "r²SCAN+rVV10 relaxations of the surfaces that products leave behind, in our DFT code, with other functionals' single points, 2 runs (59 to 60 atoms): 1,596 to 1,677 s each on 32 vCPUs (AMD EPYC).", "basin hopping on the learned potentials PET-MAD-XS and PET-MAD-S (1.6), 2 runs (61 atoms): 622 to 707 s each on 16 vCPUs (AMD EPYC, Intel Xeon).", "r²SCAN+rVV10 relaxations of a coverage's candidates in our DFT code, with other functionals' single points (61 atoms): 10,647 s on 32 vCPUs (Intel Xeon).", "relaxations with a learned potential, and not DFT, 2 runs (61 atoms): 1 s each on one shared H100."]}